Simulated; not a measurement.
{"formula": "TaNb3Ru4", "space_group": "P4/mmm", "property": "surface energy and work function", "of": {"face": "(1 0 0)", "termination": "half a plane of Ru, with TaNb3 at 1.52 Å beneath it as cut"}, "method": {"name": "r²SCAN on a slab", "program": "dft", "known_error": "In our r²SCAN tests, work functions were 0.2 eV too low on average and up to 0.7 (37 faces of 16 crystals), and five elements' mean surface energies within 21% of measurement; compounds' are untested."}, "notes": ["The surface stress is rough: in our test on one face of a metal, it went from 0.8 to 1.9 N/m with the mesh and the thickness.", "The cut leaves half of one plane on each side, and a face that ends in a whole plane can have very different values.", "The cut breaks 28.8 Nb–Ru (2.67 to 2.83 Å), 14.4 Ru–Ru (3.05 to 3.16 Å), 9.6 Ta–Ru (2.67 Å), 7.2 Nb–Nb (3.05 Å) and 2.4 Ta–Ta (3.05 Å) bonds per nm², for the two new faces together.", "The slab is bare and stoichiometric. A learned potential (PET-OMat) chose its cut and starting positions, from which r²SCAN relaxed it, with its middle held. A reconstruction may have been missed, and no other thickness was tried.", "The values leave out spin–orbit coupling."], "structure": {"cell": {"a": 3.047, "c": 13.658}, "sites": [["Ta", "1a", 0, 0, 0], ["Nb", "1b", 0, 0, 0.5], ["Nb", "2g", 0, 0, 0.25], ["Ru", "2h", 0.5, 0.5, 0.1151], ["Ru", "2h", 0.5, 0.5, 0.3842]], "relaxed_in": "r²SCAN", "starting_structure": "a calculated one from the Alexandria database", "slab": {"atoms": 32, "thickness_A": 12.2, "surface_cell": {"a": 3.05, "b": 13.66, "gamma": 90.0}}}, "values": {"surface_energy_J_per_m2": 2.52, "work_function_eV": 4.04, "tensile_surface_stress_averaged_over_directions_N_per_m": 1.8, "outer_atoms_move_out_from_slab_middle_A": {"Ru": -0.25}}, "ground_state": {"method": "r²SCAN", "program": "dft", "energy_above_hull_meV_per_atom": 61, "magnetic_order": "none"}, "notes_on_the_results": {"notes": ["Another cut of this face gives 2.6 J/m², as the mean of its two sides."]}, "run_times": {"this_property": ["The learned potential PET-OMat, first guess at the structure, which DFT may not use (8 atoms): 12 s on 4 vCPUs (AMD EPYC).", "The learned potential PET-OMat, screening and relaxations of candidate slabs, 3 runs (at most 112 atoms): from 30 s (1 face) to 3.4 min (15 faces) on 16 vCPUs, summing to 4.6 min.", "r²SCAN relaxation in a fixed cell, 5 runs (cell with vacuum): from 37 s (16 atoms, 81 k-points, 6 steps) to 5.2 min (40 atoms, 24 k-points, 7 steps) on 16 vCPUs (AMD EPYC), summing to 14 min.", "r²SCAN relaxation in a fixed cell (8 atoms, 144 k-points, cell with vacuum, 5 steps): 65 s on 4 vCPUs (AMD EPYC).", "r²SCAN single point, 5 runs: from 10 s (16 atoms, 845 k-points) to 90 s (32 atoms, 72 k-points, cell with vacuum) on 16 vCPUs, summing to 5.5 min.", "r²SCAN single point, 5 runs: from 21 s (8 atoms, 1,620 k-points) to 48 s (16 atoms, 169 k-points, cell with vacuum) on 4 vCPUs (AMD EPYC), summing to 2.8 min.", "Together these used 6.8 vCPU-hours.", "These runs were for 6 cuts of its faces together."]}}